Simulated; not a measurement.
{"formula": "Mo2BC", "space_group": "Cmcm", "property": "the elastic constants, and the bulk, shear and Young's moduli", "method": {"name": "small strains, starting from the crystal as relaxed in r²SCAN+rVV10", "program": "our DFT code", "run_in": "r²SCAN+rVV10", "as_run": ["Our DFT code strained the relaxed crystal, in r²SCAN+rVV10."], "in_general": "The cell is strained slightly along each independent direction, its atoms are relaxed, and the elastic constants are read from the stresses, in the ground state's own method and magnetic order. The moduli are Hill's means for a dense polycrystal at 0 K. They say how a perfect crystal gives at first, and nothing of when it yields or breaks. Our DFT code, VASP or ABINIT gives the forces and stresses, and our own scripts fit the constants to them. Outside our DFT code they also relax the atoms, and they correct VASP's stress for its cutoff."}, "notes": ["Our DFT code strained the relaxed crystal, in r²SCAN+rVV10."], "values": {"bulk_modulus_in_GPa": 339, "shear_modulus_in_GPa": 199, "Young's_modulus_in_GPa": 500}, "structure": {"cell": {"a": 3.093, "b": 17.378, "c": 3.06}, "sites": [["Mo", "4c", 0, 0.0718, 0.25], ["Mo", "4c", 0, 0.3155, 0.25], ["B", "4c", 0, 0.4715, 0.25], ["C", "4c", 0, 0.1915, 0.25]], "relaxed_in": "r²SCAN+rVV10", "starting_structure": "a calculated one from the Materials Project"}, "notes_on_the_results": {"notes": ["Elastic constants in GPa (atoms relaxed under strains of about 2%, x along a and y in the plane of a and b): C₁₁ = 566, C₁₂ = 215, C₁₃ = 225, C₂₂ = 593, C₂₃ = 207, C₃₃ = 595, C₄₄ = 181, C₅₅ = 273, C₆₆ = 186.", "A polycrystal, by Hill's mean: bulk modulus 339 GPa, shear modulus 199 GPa, Young's modulus 500 GPa, Poisson's ratio 0.25."]}, "run_times": {"this_calculation": ["Our DFT code, r²SCAN+rVV10 relaxation in a fixed cell for the elastic constants, 6 runs (8 atoms, 22×22×22 k-mesh): from 2.2 min to 6.7 min (both of those: 5 steps) on 16 vCPUs, summing to 22 min."]}}